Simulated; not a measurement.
{"formula": "K4OBr2", "space_group": "I4/mmm", "property": "shifts of the vibrations at Γ with pressure", "method": {"name": "harmonic modes at Γ, from force constants by displacements in r²SCAN+rVV10, in cells with 2% less and more volume, with the shape and atoms relaxed", "program": "The DFT code, with our own scripts for the modes and their slopes", "known_error": "In our tests on 14 insulators without moments, half of 62 measured slopes, all under 10 cm⁻¹ per GPa, were met within 0.4, and nine in ten within 1.1."}, "notes": ["A Grüneisen parameter is −d ln ν/d ln V, and a slope is that times the frequency over the bulk modulus, both at zero pressure and 0 K.", "In our tests, two codes' Grüneisen parameters differed by up to 0.15 for lines above 170 cm⁻¹, and mostly by up to 0.4 for those from 90 to 150, and none under 90 was compared. For a line near 90 cm⁻¹ that pressure softens fast, they were −5.9 and −4.4.", "Polar modes are taken at their transverse frequencies.", "The remaining notes are on the crystal's structure and ground state.", "The gap in r²SCAN+rVV10 is typically 20 to 30% too narrow, by our tests."], "structure": {"cell": {"a": 5.092, "c": 16.386}, "sites": [["K", "4c", 0, 0.5, 0], ["K", "4e", 0, 0, 0.1551], ["O", "2a", 0, 0, 0], ["Br", "4e", 0, 0, 0.356]], "relaxed_in": "r²SCAN+rVV10", "starting_structure": "a measured one from the Crystallography Open Database"}, "values": {"highest_mode_slope_cm-1_per_GPa": 31.1, "highest_mode_gruneisen_parameter": 2.06, "least_gruneisen_parameter_of_modes_from_50_cm-1": -0.6, "modes": [{"frequency_cm-1": 53, "symmetry": "Eg", "allowed_in": "Raman", "gruneisen_parameter": 1.0, "slope_cm-1_per_GPa": 2.6, "kinetic_energy_and_motion": "Br 92%"}, {"frequency_cm-1": 55, "symmetry": "Eu", "allowed_in": "infrared", "gruneisen_parameter": 2.2, "slope_cm-1_per_GPa": 6.1, "kinetic_energy_and_motion": "K 78%, Br 22%"}, {"frequency_cm-1": 71, "symmetry": "Eg", "allowed_in": "Raman", "gruneisen_parameter": 2.2, "slope_cm-1_per_GPa": 7.9, "kinetic_energy_and_motion": "K 92%"}, {"frequency_cm-1": 77, "symmetry": "B2u", "allowed_in": "neither Raman nor infrared", "gruneisen_parameter": 0.2, "slope_cm-1_per_GPa": 0.9, "kinetic_energy_and_motion": "K 100%"}, {"frequency_cm-1": 79, "symmetry": "Eu", "allowed_in": "infrared", "gruneisen_parameter": 2.0, "slope_cm-1_per_GPa": 7.9, "kinetic_energy_and_motion": "K 69%, Br 30%"}, {"frequency_cm-1": 89, "symmetry": "A1g", "allowed_in": "Raman", "gruneisen_parameter": 1.9, "slope_cm-1_per_GPa": 8.5, "kinetic_energy_and_motion": "Br 100%"}, {"frequency_cm-1": 102, "symmetry": "A2u", "allowed_in": "infrared", "gruneisen_parameter": 2.5, "slope_cm-1_per_GPa": 13.0, "kinetic_energy_and_motion": "Br 49%, K 49%"}, {"frequency_cm-1": 135, "symmetry": "Eu", "allowed_in": "infrared", "gruneisen_parameter": -0.6, "slope_cm-1_per_GPa": -4.0, "kinetic_energy_and_motion": "K 76%, O 24%"}, {"frequency_cm-1": 154, "symmetry": "A2u", "allowed_in": "infrared", "gruneisen_parameter": 0.6, "slope_cm-1_per_GPa": 5.0, "kinetic_energy_and_motion": "K 93%"}, {"frequency_cm-1": 170, "symmetry": "A1g", "allowed_in": "Raman", "gruneisen_parameter": 1.33, "slope_cm-1_per_GPa": 11.4, "kinetic_energy_and_motion": "K 100%"}, {"frequency_cm-1": 290, "symmetry": "A2u", "allowed_in": "infrared", "gruneisen_parameter": 0.38, "slope_cm-1_per_GPa": 5.6, "kinetic_energy_and_motion": "O 89%; stretches K–O"}, {"frequency_cm-1": 301, "symmetry": "Eu", "allowed_in": "infrared", "gruneisen_parameter": 2.06, "slope_cm-1_per_GPa": 31.1, "kinetic_energy_and_motion": "O 69%, K 31%; stretches K–O"}], "bulk_modulus_GPa": 20, "percent_change_of_axes_for_1_percent_of_volume": {"a": 0.34, "c": 0.31}}, "ground_state": {"method": "r²SCAN+rVV10", "program": "dft", "energy_above_hull_meV_per_atom": 2, "magnetic_order": "none"}, "notes_on_the_results": {"notes": ["A separate calculation of its harmonic spectrum, by frozen waves, found no imaginary mode at its own wavevectors."]}, "run_times": {"this_property": ["r²SCAN+rVV10 relaxation in a fixed cell, 5 runs (7 atoms, 200 k-points): from 7 s (1 step) to 11 s (3 steps) on 16 vCPUs (AMD EPYC), summing to 47 s.", "r²SCAN+rVV10 finite-difference Γ-point phonons with their ground state, 4 runs (7 atoms): from 19 s (100 k-points) to 43 s (392 k-points) on 16 vCPUs, summing to 1.9 min.", "Together these used 42 vCPU-minutes."]}}